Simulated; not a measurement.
{"formula": "La2InO2", "space_group": "I4/mmm", "property": "orbital make-up of the electronic states", "method": {"name": "r²SCAN, with Löwdin's projections of the states", "program": "our DFT code", "known_error": "In our tests on 61 crystals, our DFT code and VASP agreed within 0.05 eV on a centre and 1 point on a share nine times in ten, but another choice of orbitals often changes a share by 10 to 60% of itself, and typically moves a centre by 0.1 eV, or by 0.3 for an early metal's d and 0.7 for a metal's p."}, "notes": ["Our DFT code projects the states on free atoms' orbitals, made orthogonal by Löwdin's method, and our own script averages over energy, so counts and shares are approximate.", "A shell's centre is the mean energy of the middle 80% of its filled states, over all its element's atoms, and its marks are the means around their 10% and 90% points. Its count includes its share of the bonds, so a formally empty shell has one too.", "What a shell has below the lowest energy that is counted, as in the 2s bands of N, O and F, is left out, so its count can be short.", "Energies are from the valence-band top, and states are counted down to −12 eV, or −17 for In 5s. A shell may have gaps between its marks, so its centre is a mean and needn't be a level. Weight in a distant band can pull a mark far out, and the centre too.", "The shares of the highest filled and the lowest empty state are means over any states that are degenerate with them. Those within 0.3 eV can differ, since a flatter band nearby can outweigh that state.", "The rest of the states lies in shells that aren't named, such as most elements' outer s, or in no orbital, as between the atoms. Most metals' empty p shells aren't projected on, so their neighbours' counts and shares take in part of that weight.", "The d shell of La is wide enough to take in part of the neighbours' states, so its weight in the filled states can be too high.", "The f shell of La is empty in the free atom, so its count is mixed in from other states, and its weight in the filled states depends much on the projection.", "r²SCAN puts the empty f levels of La too low, so their share of the lowest empty states can be too high.", "These states are calculated without spin–orbit coupling, which would split In 5p.", "The remaining notes are on the crystal's structure and ground state.", "r²SCAN can choose the wrong magnetic order, or give one to a crystal that really has none."], "caution": "The crystal's structure or ground state is in some doubt; see the notes after the results.", "structure": {"cell": {"a": 4.119, "c": 14.016}, "sites": [["La", "4e", 0, 0, 0.3352], ["In", "2a", 0, 0, 0], ["O", "4d", 0, 0.5, 0.25]], "relaxed_in": "r²SCAN", "starting_structure": "a calculated one from the Alexandria database"}, "values": {"filled_shells": {"La 5d": {"electrons_per_atom": 1.3, "centre_eV": -4.16, "lower_mark_eV": -5.4, "upper_mark_eV": -0.7}, "La 4f": {"electrons_per_atom": 0.2, "centre_eV": -3.57, "lower_mark_eV": -5.0, "upper_mark_eV": -0.6}, "In 5s": {"electrons_per_atom": 1.5, "centre_eV": -4.89, "lower_mark_eV": -6.1, "upper_mark_eV": -3.4}, "In 5p": {"electrons_per_atom": 2.1, "centre_eV": -0.93, "lower_mark_eV": -2.8, "upper_mark_eV": -0.4}, "O 2p": {"electrons_per_atom": 4.7, "centre_eV": -4.57, "lower_mark_eV": -5.2, "upper_mark_eV": -3.7}}, "shares_within_0.3_eV_of_the_valence_band_top_percent": {"In 5p": 54, "La 5d": 24, "In 5s": 8, "La 4f": 5, "O 2p": 3, "the rest": 6}, "shares_within_0.3_eV_of_the_conduction_band_bottom_percent": {"In 5p": 46, "La 5d": 29, "La 4f": 9, "O 2p": 6, "In 5s": 1, "the rest": 9}, "shares_of_the_highest_filled_state_percent": {"In 5p": 53, "La 5d": 22, "In 5s": 14, "La 4f": 4, "the rest": 6}, "shares_of_the_lowest_empty_state_percent": {"In 5p": 41, "La 5d": 34, "La 4f": 10, "O 2p": 6, "the rest": 10}}, "ground_state": {"method": "r²SCAN", "program": "our DFT code", "energy_above_hull_meV_per_atom": 20, "magnetic_order": "antiferromagnetic"}, "notes_on_the_results": {"notes": ["The remaining notes are on the crystal's structure and ground state.", "In r²SCAN, a gap as narrow as this crystal's is often half the real one, or less."]}, "run_times": {"this_property": ["Our DFT code, r²SCAN single point with density of states (10 atoms, 180 k-points, 1,210-point k-mesh for the density of states, spin-polarised): 55 s on 16 vCPUs (AMD EPYC)."]}}